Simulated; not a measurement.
{"formula": "KYHgCl6", "space_group": "P-31c", "property": "relaxed structure and formation energy", "method": {"name": "r²SCAN+rVV10", "program": "dft"}, "notes": ["A learned potential took the relaxation's first steps, and DFT finished it. No distortion of lower symmetry was looked for, except any that an order of spins or orbitals brings, so the crystal may be unstable against one.", "The values with spin–orbit coupling rest on a further run, with no atom moved. All the others leave it out.", "The hull is built from a list of measured and predicted phases of these elements, in the same method. Most of those were relaxed by a learned potential and then loosely by DFT, which in a few left the potential's cell as it was.", "In our tests the cohesive energies of 22 transition metals missed by 0.4 eV per atom on average, and a compound carries its elements' errors in proportion.", "Our list of phases has no other structure of this formula, so none was compared.", "The gap of a halide in r²SCAN+rVV10 is typically 25 to 35% too narrow, by our tests."], "values": {"formation_energy_eV_per_atom": -1.984, "energy_above_hull_meV_per_atom": 42, "cohesive_energy_eV_per_atom": 3.53, "band_gap_eV": 3.42, "gap_is_direct": true, "least_direct_gap_eV": 3.42, "density_g_per_cm3": 3.33, "volume_Å3_per_atom": 29.98, "magnetic_order": "none", "formation_energy_with_spin_orbit_eV_per_atom": -1.98, "band_gap_with_spin_orbit_eV": 3.37, "least_direct_gap_with_spin_orbit_eV": 3.37, "dimensions_of_bonding": 3, "is_polar": false, "nearest_neighbours_Å": {"Y–Cl": 2.64, "Hg–Cl": 2.68, "K–Cl": 3.09}, "neighbours": {"K": "6 Cl at 3.09 Å [KCl₆ octahedron]", "Y": "6 Cl at 2.64 Å [YCl₆ octahedron, angles 84 to 96°]", "Hg": "6 Cl at 2.68 Å [HgCl₆ octahedron, angles 83 to 96°]", "Cl": "1 Y at 2.64 Å, 1 Hg at 2.68 Å and 1 K at 3.09 Å"}, "shortest_distances_of_other_pairs_Å": {"Y–Hg": 3.98}, "lowest_mixture_of_other_formulas": [{"formula": "KY2Cl7", "space_group": "P2_1/c", "share_of_atoms": 0.37, "formation_energy_eV_per_atom": -2.654, "structure_is_from": "the Materials Project"}, {"formula": "HgCl2", "space_group": "Pnma", "share_of_atoms": 0.333, "formation_energy_eV_per_atom": -0.845, "structure_is_from": "the Materials Project"}, {"formula": "K2YCl5", "space_group": "Pnma", "share_of_atoms": 0.296, "formation_energy_eV_per_atom": -2.572, "structure_is_from": "the Materials Project"}], "energy_above_that_mixture_meV_per_atom": 42}, "structure": {"cell": {"a": 6.885, "c": 13.142}, "sites": [["K", "2b", 0, 0, 0], ["Y", "2c", "1/3", "2/3", 0.25], ["Hg", "2d", "2/3", "1/3", 0.25], ["Cl", "12i", 0.004, 0.3709, 0.134]], "relaxed_in": "r²SCAN+rVV10", "before_relaxation": {"source": "a calculated one from the Alexandria database", "space_group": "P-31c", "cell": {"a": 6.997, "c": 13.82}, "sites": [["K", "2b", 0, 0, 0], ["Y", "2c", "1/3", "2/3", 0.25], ["Hg", "2d", "2/3", "1/3", 0.25], ["Cl", "12i", 0.0066, 0.3739, 0.1387]]}}, "notes_on_the_results": {"notes": ["Through its 6 Cl, Y shares edges with 3 Hg. Through its 6 Cl, Hg shares edges with 3 Y. That count leaves out K.", "The formation energy is relative to bcc K, hcp Y (ferromagnetic in r²SCAN+rVV10, unlike the real metal; the moments lower that metal by about 40 meV per Y atom), solid Hg and Cl₂ molecules.", "No moments survive from a start with parallel spins.", "The band gap is direct, at Γ."], "on_the_method": {"known_error": "On compounds with a large volume per atom in our tests, it missed measured formation enthalpies by 0.06 eV per atom and volumes by 1.7% on average. Its competing phases and elements may have used any of our builds. Put on one zero, their energies agreed within 0.13 meV per atom in nine of ten, but about one magnetic run in fifty ended in another state."}}, "run_times": {"relaxation_and_ground_state": ["The learned potential PET-MAD, first guess at the structure, which DFT may not use (18 atoms): 10 s on 4 vCPUs (Intel Xeon).", "r²SCAN+rVV10 single point, 3 runs (18 atoms): from 15 s (12 k-points) to 28 s (32 k-points, spin-polarised) on 4 vCPUs (Intel Xeon), summing to 63 s.", "r²SCAN+rVV10 relaxation (18 atoms, 32 k-points, 6 steps): 10 s on 16 vCPUs (Intel Xeon).", "r²SCAN+rVV10 single point with band energies (18 atoms, 32 k-points, bands at 24 k-points): 8 s on 16 vCPUs (Intel Xeon).", "r²SCAN+rVV10 single point with band energies (18 atoms, 32 k-points, bands at 9 k-points): 13 s on 4 vCPUs (Intel Xeon).", "r²SCAN+rVV10+SOC single point with band energies (18 atoms, 12 k-points, bands at 7 k-points): 26 s on 16 vCPUs (Intel Xeon).", "Together these used 17 vCPU-minutes."]}}